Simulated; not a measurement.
{"formula": "MoTe2", "space_group": "P-6m2", "property": "large polarons", "method": {"name": "r²SCAN+rVV10, by Fröhlich's model and Feynman's solution of it, from the band masses, the Born charges and the vibrations at Γ, with the response to a field in r²SCAN", "program": "dft", "known_error": "In our tests on six simple semiconductors and halides, the electrons' coupling lay within 20% of the value that follows from measurements in five (listed by Devreese, arXiv:cond-mat/0004497) and was half of it in CuCl (whose measured phonon we took from memory), and holes, edges of d or f bands and compounds of Pb, Bi or Po weren't tested."}, "notes": ["Spin–orbit coupling is left out. Where an edge is made of the levels of Te, other than s levels, it can change that carrier's mass severalfold, and the other values change with the mass.", "Masses are in electron masses, at the polar phonons' energy from each band edge, and α is the Fröhlich coupling. The model leaves out short-range forces, which can trap a carrier whatever its α.", "Here k is in the reciprocal vectors of the cell that is given.", "The remaining notes are on the crystal's structure and ground state.", "Without spin–orbit coupling, a narrow gap in r²SCAN+rVV10 of a compound of Sb, Te, Hg or Tl can be too wide as well as too narrow."], "caution": "Some of these results are doubtful; see the notes after them.", "structure": {"cell": {"a": 3.547, "c": 28.715}, "sites": [["Mo", "1a", 0, 0, 0], ["Mo", "1d", "1/3", "2/3", 0.5], ["Mo", "2g", 0, 0, 0.2523], ["Te", "2g", 0, 0, 0.4376], ["Te", "2h", "1/3", "2/3", 0.0624], ["Te", "2i", "2/3", "1/3", 0.1899], ["Te", "2i", "2/3", "1/3", 0.3147]], "relaxed_in": "r²SCAN+rVV10", "starting_structure": "a calculated one from the Open Quantum Materials Database"}, "values": {"electron_frohlich_coupling": null, "electron_polaron_binding_meV": null, "electron_polaron_mass_m_e": null, "hole_frohlich_coupling": null, "hole_polaron_binding_meV": null, "hole_polaron_mass_m_e": null, "mean_longitudinal_polar_phonon_meV": 30}, "ground_state": {"method": "r²SCAN+rVV10", "program": "dft", "energy_above_hull_meV_per_atom": 8, "magnetic_order": "none"}, "notes_on_the_results": {"notes": ["ε∞ is 15.18 and ε₀ is 16.3, and 1/ε∞ − 1/ε₀, as a mean over directions, is 0.00418. The longitudinal polar modes that screen most lie between 30 and 36 meV.", "Electrons, at a point near k = (0.2, 0.2, 0): the conductivity mass is 0.57, and α uses ⟨√m⟩² = 0.58. Summed over the polar modes, α is 0.07, and with a mean phonon of 30 meV the length √(ħ/2mω) is 14.7 Å. The polaron is bound by 2.1 meV, and its mass is 0.57. None of these numbers for the electrons counts as a value, since in r²SCAN+rVV10 another valley at K, or a flat stretch of the band, lies within 0.05 eV of their edge, and the model leaves that out.", "Holes, at Γ: the conductivity mass is 0.21, and α uses ⟨√m⟩² = 2.8. Summed over the polar modes, α is 0.14, and with a mean phonon of 31 meV the length √(ħ/2mω) is 6.7 Å. The polaron is bound by 4.4 meV, and its mass is 0.21. With the band's anisotropy, the coupling is taken to add to the polaron's mass as α = 0.03 would in a round band. By direction and band, the masses run from about 1.4 to 49 or more, so one mass stands for them only roughly. Another valley at K, 0.10 eV further from the gap, is left out. None of these numbers for the holes counts as a value, since in some directions their band turns back short of the energy at which its mass is fitted, which can make the conductivity mass several times too light.", "The lowest vibration at Γ, at 11 cm⁻¹, is too near zero to tell whether the crystal would distort.", "With so narrow a calculated gap, ε∞ and a light band's mass can be far off, and the polarons' values with them.", "The remaining notes are on the crystal's structure and ground state.", "The crystal lies 8 meV per atom above another structure of this formula, a measured one (COD 9009147) in space group P6_3/mmc."]}, "run_times": {"this_property": ["r²SCAN+rVV10 finite-difference Γ-point phonons with their ground state (12 atoms, 162 k-points): 2.5 min on 16 vCPUs (AMD EPYC).", "r²SCAN DFPT permittivity and Born charges with their ground state (12 atoms, 162 k-points, further k-points of its own for the field's response): 43 s on 16 vCPUs (AMD EPYC).", "r²SCAN+rVV10 single point with band energies, 2 runs (12 atoms, 162 k-points): 15 s (bands at 42 k-points) and 55 s (bands at 99 k-points) on 16 vCPUs.", "r²SCAN+rVV10 single point with band energies, 2 runs (12 atoms, 162 k-points, bands at 3 k-points): 26 to 27 s each on 4 vCPUs (AMD EPYC).", "Together these used 73 vCPU-minutes."]}}